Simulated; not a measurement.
{"formula": "AsP2O7", "space_group": "P1", "property": "relaxed structure and formation energy", "method": {"name": "r²SCAN", "program": "dft", "known_error": "On oxides and halides in our tests, it missed measured formation enthalpies by 0.07 eV per atom and volumes by 1% on average. Its competing phases and elements may have used any of our builds. Put on one zero, their energies agreed within 0.13 meV per atom in nine of ten, but about one magnetic run in fifty ended in another state."}, "notes": ["A learned potential took the relaxation's first steps, and DFT finished it. No distortion of lower symmetry was looked for, except any that an order of spins or orbitals brings, so the crystal may be unstable against one.", "The hull is built from a list of measured and predicted phases of these elements, in the same method. Most of those were relaxed by a learned potential and then loosely by DFT, which in a few left the potential's cell as it was.", "A label such as As1 counts that element's sites, in the structure's order.", "Our list of phases has no other structure of this formula, so none was compared.", "The gap in r²SCAN is typically 20 to 30% too narrow, by our tests."], "structure": {"cell": {"a": 4.667, "b": 6.899, "c": 8.145, "alpha": 88.26, "beta": 89.16, "gamma": 72.87}, "sites": [["As", "1a", 0, 0, 0], ["As", "1a", 0.4807, 0.5653, 0.5154], ["P", "1a", 0.0272, 0.3782, 0.7637], ["P", "1a", 0.4215, 0.1995, 0.1957], ["P", "1a", 0.6228, 0.7565, 0.8367], ["P", "1a", 0.8432, 0.8276, 0.3274], ["O", "1a", 0.07, 0.1634, 0.8404], ["O", "1a", 0.0776, 0.8184, 0.4505], ["O", "1a", 0.1449, 0.1231, 0.1585], ["O", "1a", 0.3116, 0.4317, 0.7615], ["O", "1a", 0.331, 0.4066, 0.2543], ["O", "1a", 0.3778, 0.8229, 0.9667], ["O", "1a", 0.5118, 0.7703, 0.6611], ["O", "1a", 0.6045, 0.0475, 0.3353], ["O", "1a", 0.6259, 0.1647, 0.039], ["O", "1a", 0.6716, 0.6709, 0.3477], ["O", "1a", 0.7931, 0.5304, 0.8862], ["O", "1a", 0.8488, 0.8806, 0.8382], ["O", "1a", 0.8751, 0.3953, 0.5975], ["O", "1a", 0.9499, 0.8081, 0.1441]], "relaxed_in": "r²SCAN", "before_relaxation": {"source": "a guess, made by putting other elements into another crystal's structure, and relaxing or resizing it with learned potentials", "space_group": "P1", "cell": {"a": 4.691, "b": 6.867, "c": 8.18, "alpha": 88.21, "beta": 89.47, "gamma": 73.78}, "sites": [["As", "1a", 0, 0, 0], ["As", "1a", 0.4774, 0.5612, 0.5139], ["P", "1a", 0.0194, 0.3827, 0.7652], ["P", "1a", 0.4322, 0.1933, 0.1985], ["P", "1a", 0.6159, 0.7593, 0.834], ["P", "1a", 0.8507, 0.8225, 0.3249], ["O", "1a", 0.0793, 0.1689, 0.8487], ["O", "1a", 0.0953, 0.8167, 0.4401], ["O", "1a", 0.1635, 0.1083, 0.1607], ["O", "1a", 0.2988, 0.443, 0.7566], ["O", "1a", 0.3354, 0.3996, 0.2584], ["O", "1a", 0.3686, 0.8193, 0.9605], ["O", "1a", 0.5151, 0.7694, 0.6573], ["O", "1a", 0.6172, 0.0419, 0.3363], ["O", "1a", 0.6374, 0.1702, 0.0442], ["O", "1a", 0.6859, 0.6614, 0.3488], ["O", "1a", 0.7907, 0.5358, 0.886], ["O", "1a", 0.8328, 0.893, 0.8361], ["O", "1a", 0.8618, 0.3878, 0.6026], ["O", "1a", 0.9393, 0.8064, 0.1391]]}}, "values": {"formation_energy_eV_per_atom": -1.911, "energy_above_hull_meV_per_atom": 3, "cohesive_energy_eV_per_atom": 4.86, "band_gap_eV": 3.17, "gap_is_direct": true, "least_direct_gap_eV": 3.17, "density_g_per_cm3": 3.3, "volume_Å3_per_atom": 12.52, "magnetic_order": "none", "dimensions_of_bonding": 3, "is_polar": true, "nearest_neighbours_Å": {"P–O": 1.46, "As–O": 1.78}, "neighbours": {"As1": "6 O at 1.78 to 1.85 Å [AsO₆ octahedron, angles 85 to 93°]", "As2": "4 O at 1.86 to 2.21 Å", "P1, P2, P3 and P4": "4 O at 1.46 to 1.63 Å", "O1, O3, O6, O7, O9, O10, O12, O13 and O14": "1 P at 1.52 to 1.57 Å and 1 As at 1.78 to 1.98 Å (P–O–As 130 to 151°)", "O2": "1 P at 1.48 Å and 1 As at 2.21 Å (P–O–As 129°)", "O4 and O5": "1 P at 1.46 to 1.48 Å", "O8 and O11": "2 P at 1.57 to 1.63 Å (123 to 132° apart)"}, "lowest_mixture_of_other_formulas": [{"formula": "P2O5", "space_group": "Pnma", "share_of_atoms": 0.35, "formation_energy_eV_per_atom": -2.118, "structure_is_from": "the Materials Project"}, {"formula": "AsPO5", "space_group": "P2_12_12_1", "share_of_atoms": 0.35, "formation_energy_eV_per_atom": -1.743, "structure_is_from": "the Materials Project"}, {"formula": "AsPO4", "space_group": "Pnma", "share_of_atoms": 0.3, "formation_energy_eV_per_atom": -1.872, "structure_is_from": "the Materials Project"}], "energy_above_that_mixture_meV_per_atom": 3}, "notes_on_the_results": {"notes": ["Through its 6 O, As1 shares corners with 6 P. Through its 4 O, As2 shares corners with 4 P. Through their 4 O, P1 and P2 each share corners with 2 As and 1 P (P–O–P 123 to 132°). Through their 4 O, P3 and P4 each share corners with 3 As and 1 P (P–O–P 123 to 132°).", "The formation energy is relative to black As (not its usual form), black P (measured enthalpies usually start from red P or else from white P, which lies higher) and O₂ molecules.", "No moments survive from a start with parallel spins.", "The band gap is direct, at the zone-boundary point k = (0, 0, 0.5). The valence bands are as high at a point near k = (0.06, 0.27, −0.49), to within 0.01 eV. Here k is in the reciprocal axes of the conventional cell."]}, "run_times": {"relaxation_and_ground_state": ["The learned potential PET-MAD, first guess at the structure, which DFT may not use (20 atoms): 17 s on 4 vCPUs (AMD EPYC).", "r²SCAN single point, 2 runs (20 atoms): 13 s (160 k-points) and 14 s (48 k-points, spin-polarised) on 16 vCPUs (AMD EPYC).", "r²SCAN relaxation (20 atoms, 48 k-points, 10 steps): 19 s on 16 vCPUs (AMD EPYC).", "r²SCAN single point with band energies, 2 runs (20 atoms, 48 k-points): 16 s (bands at 52 k-points) and 19 s (bands at 141 k-points) on 16 vCPUs (AMD EPYC).", "Together these used 23 vCPU-minutes."]}}